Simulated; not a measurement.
{"formula": "BaNdGaO4", "space_group": "P2_12_12_1", "property": "point defect", "of": {"defect": "Nd on Ga's site"}, "method": {"name": "HSE06 supercell at one k-point, with the atoms held where r²SCAN left them after a search in PBEsol, and corrected for its size, with the 4f electrons of Nd held in the core, as many as Nd³⁺ has", "program": "VASP 6.6.1, with our DFT code for the band gap and the permittivities, and pydefect 0.10.1 for the correction", "known_error": "This sort of defect wasn't checked systematically, but donors' levels deeper than 0.1 eV were 0.3 eV from measured ones on average, and anion vacancies' 0.5 eV; any level at which the 4f shell of Nd gains or loses an electron is missing, and so is any charge that needs one; it binds localised holes less deeply than our study in r²SCAN, by up to 2 eV in the widest gaps."}, "notes": ["Charges from +2 to −2 were calculated, in a supercell of 112 atoms whose images lie 12.2 Å apart. There, at one mean-value k-point, away from Γ, VASP relaxed 19 defect structures with PBEsol, and then, with r²SCAN, the best at each charge that the defect held. A relaxation stops, often at its first step in the second functional, once it is predicted to gain under 4 meV more in the first or 8 meV in the second, and that gain is counted. One that runs out of steps may have up to 50 meV left. The size correction (after Kumagai and Oba) uses a static permittivity of 17.2 to 19.2 by axis.", "An electron that might trap itself beside it wasn't sought. This Nd has no valence electron left to give once the defect's charge is 0, so at +2 the further holes are on the host's atoms. Only the nearest neighbours are listed, so longer bonds may be left out.", "The remaining notes are on the crystal's structure and ground state.", "Nd is calculated as trivalent, with its 4f electrons held in the core, so their moment and levels are left out. Its PAW file is pslibrary's, regenerated with an added f projector that was set by agreement with VASP.", "The gap in r²SCAN is usually too narrow, but the 4f levels that are left out, above all Pr's and Tb's, can really lie inside a wide gap, and make the real one narrower still."], "values": {"host_band_gap_eV": 5.47, "stable_charges": [2, 1, 0, -2], "transition_levels": [{"charges": "+2/+1", "above_valence_band_eV": 0.62, "below_conduction_band_eV": 4.85}, {"charges": "+1/0", "above_valence_band_eV": 0.63, "below_conduction_band_eV": 4.84}, {"charges": "0/-2", "above_valence_band_eV": 4.51, "below_conduction_band_eV": 0.96}]}, "structure": {"cell": {"a": 5.861, "b": 7.113, "c": 9.942}, "sites": [["Ba", "4a", 0.0058, 0.0797, 0.4211], ["Nd", "4a", 0.0136, 0.2476, 0.7996], ["Ga", "4a", 0.0134, 0.5347, 0.4172], ["O", "4a", 0.0009, 0.9017, 0.9227], ["O", "4a", 0.1648, 0.7504, 0.4707], ["O", "4a", 0.2436, 0.4469, 0.3036], ["O", "4a", 0.2445, 0.9859, 0.183]], "relaxed_in": "r²SCAN", "starting_structure": "a measured one from the Crystallography Open Database"}, "ground_state": {"method": "r²SCAN", "program": "our DFT code", "energy_above_hull_meV_per_atom": 0, "magnetic_order_without_4f_moments": "none"}, "notes_on_the_results": {"notes": ["VASP then ran HSE06 on five of the defect's structures and on the perfect cell, with the atoms held. Those are the states that were stable in r²SCAN or might become so, and the hybrid hasn't tested any other charge. The valence-band top is the perfect cell's highest level, moved by r²SCAN's step from its k-point to the true top, and the gap of 5.5 eV is HSE06's by our DFT code. The 4f electrons of Nd are held in the core, so any band edge, level or trapping that they would bring is left out.", "As the Fermi level rises through the gap, the defect's charge goes from +2 to +1, then 0, then −2. (+2/+1) lies 0.62 eV above the valence-band top and 4.85 eV below the conduction-band bottom. (+1/0) lies 0.63 eV above the valence-band top and 4.84 eV below the conduction-band bottom. (0/−2) lies 4.51 eV above the valence-band top and 0.96 eV below the conduction-band bottom. It takes more than one electron at once (negative U), and there the charge −1 lies 0.47 eV higher.", "Counting from the valence-band top, the study from r²SCAN's energies, in the same gap, has (+2/+1) unsettled at 0.28 eV; (+1/0) at 0.92 eV; (0/−2) at 4.40 eV. That study's energy at a charge of +1 isn't plain r²SCAN's, whose self-interaction tends to spread a carrier. The trapped hole's energy is taken from its orbital, as calculated in the same structure without that carrier.", "At a charge of 0, it has 5 O at 2.15 to 2.42 Å, where Ga had 4 O at 1.85 Å, and lies 0.3 Å off the site. At a charge of +1, with one unpaired electron and 89% of the atoms' spin on two O, it has 5 O at 2.16 to 2.40 Å, where Ga had 4 O at 1.85 Å, and lies 0.4 Å off the site, and one O atom has moved 0.7 Å away from the defect's site. At a charge of −2, it has 6 O at 2.20 to 2.62 Å, where Ga had 4 O at 1.85 Å, and lies 0.4 Å off the site, and 2 O atoms have moved 1.0 Å off their sites. At a charge of +2, it has 6 O at 2.22 to 2.45 Å, where Ga had 4 O at 1.85 Å, and lies 1.0 Å off the site, and 2 O atoms have moved 0.8 to 1.0 Å off their sites, and two O have formed a bond of 1.51 Å.", "With self-interaction taken out, the study in r²SCAN traps a hole 0.92 eV from the valence-band top, at a charge of +1. Methods can differ by half an eV or more on such a carrier, even on one structure.", "The charge +1 is stable by only 0.01 eV, which is within this method's error, so it may not be stable at all. In the study in r²SCAN, the last hole at a charge of +2 is bound hardly more deeply, if at all, than one that traps itself in the perfect crystal, which gains 0.59 eV with its self-interaction avoided. So it may belong or pass to the host, and that charge may not be stable. In the study in r²SCAN, but for the move of the conduction-band bottom to HSE06's, the last electron at a charge of −2 is bound hardly more deeply, if at all, than one that traps itself in the perfect crystal, which gains 0.83 eV with its self-interaction avoided. So it may belong or pass to the host, and that charge may not be stable. HSE06 often makes so wide a gap too narrow, by a few tenths of an eV or, in the widest, by over 2 eV, so levels may lie further from one edge or both than is given, and one just inside the true gap may be missed."]}, "run_times": {"this_property": ["Our DFT code, r²SCAN single point (28 atoms, 24 k-points): 18 s on 4 vCPUs (AMD EPYC).", "Our DFT code, HSE06 single point with band energies (28 atoms, 18 k-points, bands at 2 k-points): 4.8 min on 16 vCPUs (Intel Xeon).", "Our DFT code, r²SCAN single point with band energies (28 atoms, 60 k-points, bands at 4 k-points): 39 s on 4 vCPUs (AMD EPYC).", "Our DFT code, r²SCAN DFPT Γ-point phonons, permittivity and Born charges with their ground state (28 atoms, 24 k-points, 96-point k-mesh for the field's response in a reduced basis): 17 min on 16 vCPUs (AMD EPYC).", "pydefect, finite-size charge corrections, 27 runs: 2 to 6 s each on 4 vCPUs, summing to 80 s.", "Its runs, timed or not, include those on the perfect crystal, and the semilocal search for the defect's structures."]}}